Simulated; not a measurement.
{"formula": "CsNa3Pb4Cl12", "space_group": "Im-3", "property": "electric field gradients and quadrupole couplings", "method": {"name": "r²SCAN+rVV10", "program": "dft", "known_error": "In our tests on 74 crystals, 83 quadrupole couplings of various elements lay typically 10% from the measured ones, and within 25% four times in five, though small ones can be far off."}, "notes": ["The gradients are for atoms at rest. Vzz is the tensor's principal value of largest size. A coupling is the size of eQVzz/h, for the isotope's tabulated quadrupole moment Q (Stone, IAEA, INDC(NDS)-0833, 2021).", "Spin–orbit coupling is left out, which can move the gradients at and beside Pb. In our tests it moved some heavy elements' by next to nothing, and Bi's in Bi₂Se₃ by over half.", "We haven't compared a gradient at Pb with measurement, so the known error doesn't cover it.", "The remaining notes are on the crystal's structure and ground state.", "Without spin–orbit coupling, the gap in r²SCAN+rVV10 of a halide of Tl or Pb is typically about 10% too narrow.", "With spin–orbit coupling a gap in r²SCAN+rVV10 is usually too narrow, so it needn't be nearer the real one than the gap without."], "structure": {"cell": {"a": 10.666}, "sites": [["Cs", "2a", 0, 0, 0], ["Na", "6b", 0, 0.5, 0.5], ["Pb", "8c", 0.25, 0.25, 0.25], ["Cl", "24g", 0, 0.1736, 0.3114]], "relaxed_in": "r²SCAN+rVV10", "starting_structure": "a calculated one from the Alexandria database"}, "values": {"sites": {"Cs": {"Vzz_1e21_V_per_m2": 0.0}, "Na": {"Vzz_1e21_V_per_m2": 1.73, "asymmetry": 0.16, "isotope": "23Na", "quadrupole_coupling_size_MHz": 4.34, "highest_NQR_line_MHz": 2.18}, "Pb": {"Vzz_1e21_V_per_m2": 0.36, "asymmetry": 0.0}, "Cl": {"Vzz_1e21_V_per_m2": 6.58, "asymmetry": 0.52, "Vzz_axis": "along ⟨100⟩", "isotope": "35Cl", "quadrupole_coupling_size_MHz": 13.0, "highest_NQR_line_MHz": 6.78}}}, "ground_state": {"method": "r²SCAN+rVV10", "program": "dft", "energy_above_hull_meV_per_atom": 69, "magnetic_order": "none"}, "notes_on_the_results": {"notes": ["By Löwdin's projections, Cl's p orbital along the axis of Vzz holds 1.74 electrons, and the two across it 1.90 each on average. These counts move charge from anions to cations, so they compare only between sites with like neighbours, and to about 0.03 electron. In our tests an imbalance of under 0.2 electron followed the gradient poorly."]}, "run_times": {"this_property": ["r²SCAN+rVV10 single point with electric field gradients (20 atoms, 4×4×4 k-mesh): 46 s on 4 vCPUs (Intel Xeon).", "r²SCAN+rVV10 single point (20 atoms, 4×4×4 k-mesh): 56 s on 4 vCPUs (Intel Xeon).", "Together these used 6.8 vCPU-minutes."]}}